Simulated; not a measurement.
{"formula": "SrAl2O4", "space_group": "P2_1", "property": "Seebeck coefficient against doping and temperature", "of": {"carriers": "holes"}, "method": {"name": "Boltzmann equation at a constant relaxation time, on r²SCAN's bands with spin–orbit coupling", "program": "The DFT code and BoltzTraP2 26.3.1", "known_error": "In our only tests with gaps over 1 eV in r²SCAN, on three oxides and TiCoSb, whose gaps reach 2.2 eV, it fell short of all 14 measured coefficients, typically by a third. Our checks add no k-points between the lines that a note describes, so a value can occasionally be off by several times what they show, above all where many bands cross near an edge, as in a supercell."}, "notes": ["Each mass is that of one parabolic band with as many holes and the same conductivity or Seebeck coefficient.", "The values without an axis are for grains of all orientations side by side. In so low a symmetry the axes are the conductivity's principal ones, which are found anew at each doping and temperature.", "While one sign of carrier conducts, the coefficient depends on how the relaxation time changes with energy, and not on its length. The second set of values has scattering in proportion to the density of states, which in doped crystals missed measurements by more, nearly always falling short, and sometimes had the wrong sign.", "Doping only moves the Fermi level in the static crystal's bands, which is crude at 10²¹ per cm³. Phonon drag and polarons are left out, and whether the crystal can be so doped or so heated isn't calculated.", "The remaining notes are on the crystal's structure and ground state.", "The gap in r²SCAN is typically 20 to 30% too narrow, by our tests."], "caution": "Some of these results are doubtful; see the notes after them.", "values": {"net_doping_per_cm3": [1e+18, 1e+19, 1e+20, 1e+21], "seebeck_coefficient_microvolt_per_K": {"300 K": [692, 494, 298, 118], "600 K": [784, 585, 388, 196], "900 K": [838, 639, 441, 247]}, "seebeck_coefficient_with_scattering_by_density_of_states_microvolt_per_K": {"300 K": [628, 430, 234, 51], "600 K": [725, 526, 329, 136], "900 K": [787, 589, 391, 198]}, "seebeck_coefficient_by_axis_microvolt_per_K": {"best conducting": {"300 K": [687, 489, 292, 108], "600 K": [780, 581, 384, 193], "900 K": [839, 641, 443, 250]}, "second": {"300 K": [700, 502, 306, null], "600 K": [782, 584, 386, null], "900 K": [828, 629, 431, 235]}, "third": {"300 K": [687, 488, 293, 124], "600 K": [799, 601, 403, 216], "900 K": [855, 657, 459, 265]}}, "conductivity_over_relaxation_time_1e18_per_ohm_m_s": {"300 K": [0.0041, 0.041, 0.4, 3.0], "600 K": [0.002, 0.02, 0.2, 1.7], "900 K": [0.0013, 0.013, 0.13, 1.2]}, "conductivity_over_relaxation_time_by_axis_1e18_per_ohm_m_s": {"best conducting": {"300 K": [0.006, 0.06, 0.58, 4.2], "600 K": [0.0028, 0.028, 0.27, 2.3], "900 K": [0.0018, 0.018, 0.18, 1.7]}, "second": {"300 K": [0.0044, 0.044, 0.43, null], "600 K": [0.0022, 0.022, 0.22, null], "900 K": [0.0014, 0.014, 0.14, 1.3]}, "third": {"300 K": [0.0019, 0.019, 0.18, 1.3], "600 K": [0.00096, 0.0096, 0.094, 0.83], "900 K": [0.00069, 0.0069, 0.068, 0.64]}}, "fermi_level_below_the_valence_band_top_eV": {"300 K": [-0.15, -0.09, -0.03, 0.04], "600 K": [-0.37, -0.26, -0.14, -0.01], "900 K": [-0.62, -0.44, -0.26, -0.08]}, "conductivity_mass_in_electron_masses": {"300 K": [6.9, 6.9, 7.1, 9.5], "600 K": [14, 14, 14, 17], "900 K": [21, 21, 22, 24]}, "seebeck_mass_in_electron_masses": {"300 K": [4.6, 4.6, 4.6, 4.4], "600 K": [4.7, 4.7, 4.7, 4.6], "900 K": [4.8, 4.8, 4.8, 4.8]}, "highest_power_factor_over_relaxation_time_1e10_W_per_m_K2_s": {"300 K": 4.9, "600 K": 6.4, "900 K": 7.3}, "doping_at_that_power_factor_per_cm3": {"300 K": 4e+20, "600 K": 1e+21, "900 K": 1e+21}, "seebeck_coefficient_at_that_power_factor_microvolt_per_K": {"300 K": 180, "600 K": 196, "900 K": 247}, "gap_of_these_bands_eV": 4.92}, "structure": {"cell": {"a": 5.163, "b": 8.809, "c": 8.446, "beta": 93.5}, "sites": [["Sr", "2a", 0.1991, 0, 0.0302], ["Sr", "2a", 0.2515, 0.993, 0.4898], ["Al", "2a", 0.2001, 0.3229, 0.3199], ["Al", "2a", 0.2224, 0.3247, 0.7081], ["Al", "2a", 0.2711, 0.6547, 0.2001], ["Al", "2a", 0.2882, 0.6619, 0.8099], ["O", "2a", 0.0626, 0.1983, 0.8284], ["O", "2a", 0.0977, 0.8275, 0.7941], ["O", "2a", 0.1015, 0.5092, 0.7323], ["O", "2a", 0.1182, 0.275, 0.513], ["O", "2a", 0.344, 0.5027, 0.3283], ["O", "2a", 0.3537, 0.6064, 0.0082], ["O", "2a", 0.4085, 0.1769, 0.2686], ["O", "2a", 0.4367, 0.8218, 0.264]], "relaxed_in": "r²SCAN", "starting_structure": "a measured one from the Crystallography Open Database"}, "ground_state": {"method": "r²SCAN", "program": "dft", "energy_above_hull_meV_per_atom": 0, "magnetic_order": "none"}, "notes_on_the_results": {"notes": ["The holes are so heavy that they may hop rather than move in bands, which the calculation assumes.", "The bands have a gap of 4.92 eV, against a gap of 4.92 eV without spin–orbit coupling.", "Within 0.3 eV of their top, the valence bands have maxima at the zone-boundary point k = (0.5, 0, 0) (one valley), at the zone-boundary point k = (0.5, 0.5, 0) (one valley, 0.10 eV lower), at Γ (one valley, 0.11 eV lower), at a point near k = (0.47, 0.31, 0.33) (one valley, 0.18 eV lower) and further off at other points. Here k is in the reciprocal axes of the conventional cell. Valleys with a barrier of under 15 meV between them count as one. Where two bands cross, the interpolation can make the crossing look like a valley.", "The sums count the calculated bands' states within 1.2 eV of the band edges, with BoltzTraP2's limit on the Fermi function's argument (fd._FD_XMAX) set to 60. For the second set, our script finds the mean squared velocity at each energy in bins of 0.005 meV, on up to eight randomly shifted k-meshes.", "BoltzTraP2 interpolated the bands from 380 k-points that symmetry leaves distinct, and misses further points near the edges by about 1 meV. The crystal's lattice planes lie up to 8.8 Å apart, so each k-point near a band edge was put on a line of 12 across the zone, at right angles to those planes. As a check, the sums were repeated with lines of half as many, and with a Fourier series that is smoother from one line to the next, each time with other random shifts. That changes the given tables of Seebeck coefficients and conductivities by 5% or less, with a coefficient's size taken as at least 86 μV/K and at most 500. Any that it changes by over 5%, or doesn't give, is null, as is an axis's coefficient wherever its conductivity is. So is any mass or power factor that rests on one, or itself changes by over 10%, or whose best doping isn't settled.", "The highest power factor is sought among the dopings of 10¹⁷ to 10²¹ per cm³ that give the coefficient the carriers' own sign, and leave the Fermi level within 0.5 eV of the gap. At 600 and 900 K it is still rising at one of those limits."]}, "run_times": {"this_property": ["r²SCAN+SOC single point with band energies, 5 runs (28 atoms, 24 k-points): from 2.6 min (bands at 38 k-points) to 10 min (bands at 131 k-points) on 16 vCPUs, summing to 27 min.", "BoltzTraP2, band interpolation and Boltzmann transport, 3 runs (28 atoms, 42 bands): from 57 s to 60 s (both of those: 380 irreducible k-points) on 4 vCPUs (AMD EPYC), summing to 2.9 min.", "BoltzTraP2, band interpolation and search for valleys (28 atoms, 42 bands, 124 irreducible k-points): 3 s on 4 vCPUs (AMD EPYC).", "Together these used 7.5 vCPU-hours."]}}